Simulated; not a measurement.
{"material": "amorphous B₅₂C₃₈N₁₀ at 2.964 g/cm³", "family": "covalent amorphous films", "design": {"base": "B", "second": "C", "second_percent": 38, "third": "N", "third_percent": 10, "fourth": null, "fourth_percent": 0, "packing": 98}, "nominal_atomic_percent": {"B": 52.0, "C": 38.0, "N": 10.0}, "method": "One cell of this glass, which learned potentials quenched from the melt and DFT then relaxed. One cell's values scatter about the glass's. Springs hindered gas molecules from forming while it was hot, and where there is Si they also hinder any O from bonding to C or H. The density is an input. So fast a quench leaves far more dangling bonds than a real film has, and the composition may really crystallise or unmix. VASP then calculated the cells in r²SCAN+rVV10 at one k-point, without spin. A cell counts as relaxed if no force is over 0.15 eV/Å. A learned potential proposes how the ions follow a strain or a field, and directions in which it slides are pinned. That can leave one cell's modulus a fifth too high. The moduli are Voigt's averages, an upper bound. Neighbours are counted within 0.4 Å of the sum of their covalent radii but not across four-membered rings, and their means are over the atoms other than hydrogen. The mean bond length averages each kind of bond's median, and leaves out bonds to hydrogen. The formation energy is from the elements' crystals and molecules, whose runs had their own cutoff and k-meshes, with no correction. The electrons' responses are plain r²SCAN's. The spectrum is of independent electrons on a finer mesh, with the empty bands raised by HSE06's shift. The index is at 633 nm, from ε∞ in a finite field, with that spectrum's dispersion. A defect's absorption can pull a cell's index below √ε∞.", "check_against_measurements": {"summary": "Against measurements on deposited films, at their measured densities, this method's mean error, and its root-mean-square error in a change, were: Young's modulus 15% high and 31% (9 cases, and 4 with no value); index 31% high and 76% (10 cases, and 7 with no value); dielectric constant κ 4% low and 23% (13 cases, and 1 with no value). Over amorphous materials of all sorts, they were 1% high and 2% for 50 bond lengths, and 1% high and 13% for 53 coordination numbers. The index did no better than predicting no change. No formation energy or thermal conductivity was compared.", "properties": {"Young's modulus": {"bar": "missed, with an error in a change of 31%, against a bar of 22% and 143% for predicting no change", "least_change_taken_as_resolved": "37%"}, "dielectric constant κ": {"bar": "missed, with an error in a change of 23%, against a bar of 15% and 40% for predicting no change", "least_change_taken_as_resolved": "27%"}, "mean bond length": {"bar": "missed, with an error in a change of 2.7% among films, against a bar of 2% and 22% for predicting no change", "least_change_taken_as_resolved": "4%"}, "mean coordination number": {"bar": "missed, with an error in a change of 13% (15% among films), against a bar of 10% and 69% for predicting no change", "least_change_taken_as_resolved": "17%"}}, "failed": {"refractive index": "an error in a change of 76%, against a bar of 3.5% and 18% for predicting no change"}}, "atoms_in_the_cell": {"B": 52, "C": 38, "N": 10}, "density_g_per_cm3": 2.964, "youngs_modulus_gpa": 538.535, "mean_coordination": 4.48, "mean_bond_length_angstrom": 1.631, "formation_energy_ev_per_atom": 0.145, "pressure_gpa": 16.412, "bulk_modulus_gpa": 329.523, "shear_modulus_gpa": 219.341, "failures": [], "structure_from_the_learned_potential": {"cubic_cell_side_angstrom": 8.658, "positions_angstrom": {"B": [[6.006, 0.978, 8.34], [6.877, 8.576, 0.574], [4.619, 8.606, 5.278], [8.253, 3.033, 0.192], [4.595, 5.971, 4.346], [6.005, 4.972, 6.217], [3.075, 2.376, 4.021], [3.335, 3.599, 6.324], [7.92, 5.427, 4.193], [5.817, 7.818, 7.848], [5.036, 1.859, 2.163], [6.322, 7.504, 4.793], [8.318, 0.49, 6.281], [1.237, 1.316, 1.843], [3.242, 7.322, 8.176], [0.468, 1.448, 4.439], [0.141, 5.336, 1.15], [1.311, 7.342, 1.046], [7.352, 7.007, 0.133], [0.897, 2.135, 6.95], [2.182, 0.07, 5.724], [2.933, 1.34, 6.67], [6.965, 6.818, 6.949], [1.739, 6.225, 5.079], [7.904, 8.549, 2.699], [8.402, 4.509, 7.519], [3.653, 0.689, 1.164], [4.445, 5.055, 7.615], [5.597, 3.403, 4.042], [0.465, 7.332, 2.842], [2.095, 5.847, 6.944], [5.34, 1.798, 6.328], [1.883, 4.52, 4.528], [0.575, 7.555, 4.538], [8.593, 8.269, 0.289], [2.353, 5.832, 3.477], [5.366, 0.268, 2.75], [1.728, 0.85, 7.992], [2.872, 3.842, 1.503], [0.679, 3.519, 3.764], [6.617, 3.839, 8.123], [6.591, 1.139, 4.398], [2.991, 8.464, 3.578], [3.81, 6.81, 1.854], [2.029, 3.845, 8.421], [5.234, 6.342, 6.786], [7.554, 2.249, 2.593], [1.034, 4.886, 2.739], [6.618, 4.503, 1.913], [0.935, 3.117, 2.145], [2.891, 7.149, 6.265], [7.748, 1.359, 0.017]], "C": [[1.507, 4.436, 1.304], [4.365, 7.018, 5.595], [7.476, 3.086, 5.541], [8.562, 2.062, 5.763], [0.128, 6.222, 5.191], [5.08, 6.282, 1.032], [2.934, 2.786, 0.431], [4.075, 4.351, 2.319], [4.077, 2.405, 6.979], [5.154, 4.694, 1.284], [6.938, 5.884, 2.588], [6.94, 8.273, 6.139], [0.627, 6.007, 7.501], [6.409, 6.066, 4.045], [4.907, 1.56, 0.611], [7.885, 3.848, 4.216], [7.163, 4.039, 6.665], [5.57, 4.875, 4.726], [5.097, 3.99, 8.588], [2.716, 8.525, 7.24], [8.484, 5.924, 2.638], [7.622, 4.42, 0.518], [8.478, 2.137, 1.404], [1.55, 2.135, 3.342], [4.269, 2.681, 8.487], [4.681, 6.721, 8.276], [0.269, 6.61, 0.131], [3.312, 0.804, 4.831], [2.353, 1.396, 0.718], [5.74, 0.353, 6.756], [6.445, 6.797, 1.503], [4.363, 2.95, 3.069], [0.192, 0.655, 7.781], [1.892, 7.277, 3.679], [8.35, 6.304, 6.521], [0.553, 8.51, 1.78], [3.77, 5.665, 3.033], [6.179, 2.348, 5.151]], "N": [[5.679, 0.032, 4.192], [2.844, 3.571, 5.023], [0.781, 0.133, 5.25], [7.794, 1.114, 3.551], [3.933, 8.416, 2.392], [6.535, 8.245, 1.995], [6.879, 3.455, 3.056], [2.912, 4.677, 7.334], [0.717, 3.356, 7.813], [2.671, 7.047, 0.84]]}}, "structure_relaxed_by_dft": {"cubic_cell_side_angstrom": 8.658, "positions_angstrom": {"B": [[6.037, 0.969, 8.375], [6.92, 8.615, 0.596], [4.572, 8.492, 5.148], [8.226, 3.082, 0.218], [4.484, 5.95, 4.345], [5.999, 5.035, 6.17], [3.054, 2.366, 4.02], [3.319, 3.545, 6.326], [7.905, 5.409, 4.206], [5.855, 7.862, 7.91], [5.051, 1.881, 2.182], [6.486, 7.539, 4.746], [8.303, 0.456, 6.298], [1.237, 1.297, 1.874], [3.182, 7.208, 8.108], [0.392, 1.462, 4.482], [0.126, 5.34, 1.141], [1.302, 7.31, 1.084], [7.331, 7.016, 0.122], [0.372, 2.167, 7.149], [2.143, 0.217, 5.71], [3.757, 0.964, 6.454], [6.946, 6.797, 6.962], [1.738, 6.195, 5.142], [7.922, 8.522, 2.76], [8.387, 4.57, 7.424], [3.688, 0.693, 1.218], [4.45, 5.054, 7.6], [5.561, 3.473, 4.004], [0.518, 7.307, 2.881], [2.115, 5.873, 7.019], [5.448, 1.88, 6.344], [1.865, 4.484, 4.519], [0.552, 7.542, 4.581], [8.596, 8.277, 0.333], [2.375, 5.826, 3.565], [5.384, 0.249, 2.745], [1.812, 0.653, 8.117], [2.838, 3.777, 1.467], [0.671, 3.507, 3.755], [6.607, 3.932, 8.094], [6.491, 1.203, 4.285], [3.034, 8.398, 3.602], [3.813, 6.828, 1.819], [2.045, 3.83, 8.384], [5.176, 6.324, 6.725], [7.58, 2.278, 2.614], [0.973, 4.867, 2.751], [6.596, 4.525, 1.918], [0.977, 3.138, 2.159], [2.886, 7.115, 6.288], [7.831, 1.413, 0.071]], "C": [[1.531, 4.476, 1.335], [4.267, 7.005, 5.551], [7.402, 3.112, 5.482], [8.432, 2.078, 5.801], [0.144, 6.167, 5.216], [5.072, 6.307, 1.014], [2.924, 2.741, 0.371], [4.055, 4.363, 2.285], [4.151, 2.405, 6.962], [5.128, 4.708, 1.27], [6.917, 5.914, 2.573], [6.969, 8.216, 6.149], [0.644, 6.057, 7.528], [6.472, 6.106, 4.035], [4.928, 1.578, 0.627], [7.859, 3.832, 4.186], [7.142, 4.086, 6.612], [5.524, 4.928, 4.676], [5.092, 3.991, 8.565], [2.768, 8.594, 7.123], [8.476, 5.926, 2.64], [7.569, 4.435, 0.572], [8.511, 2.171, 1.418], [1.555, 2.132, 3.363], [4.284, 2.672, 8.469], [4.683, 6.777, 8.232], [0.242, 6.612, 0.159], [3.29, 0.814, 4.797], [2.38, 1.34, 0.74], [5.808, 0.402, 6.795], [6.443, 6.817, 1.493], [4.301, 2.952, 3.041], [0.304, 0.66, 7.786], [1.923, 7.267, 3.749], [8.33, 6.244, 6.553], [0.558, 8.508, 1.83], [3.736, 5.662, 2.969], [6.114, 2.393, 5.086]], "N": [[5.688, 0.003, 4.202], [2.813, 3.52, 5.048], [0.755, 0.15, 5.271], [7.77, 1.127, 3.562], [3.942, 8.397, 2.394], [6.561, 8.254, 2.015], [6.846, 3.467, 3.035], [2.918, 4.657, 7.326], [0.683, 3.437, 7.826], [2.646, 7.039, 0.809]]}}, "run_times": ["melt and quenches on learned NEPs in LAMMPS, and an anneal on PET-MAD-S 1.6, 6 runs (100 atoms): 5,242 to 8,051 s each on 4 vCPUs (AMD EPYC).", "r²SCAN+rVV10 relaxation in VASP, 6 runs (100 atoms): 359 to 1,328 s each on 16 vCPUs (AMD EPYC, Intel Xeon).", "r²SCAN response to a field in VASP, 4 runs (100 atoms): 748 to 1,173 s each on 16 vCPUs (AMD EPYC).", "r²SCAN+rVV10 force constants in VASP, 4 runs (100 atoms): 260 to 671 s each on 16 vCPUs (AMD EPYC, Intel Xeon).", "r²SCAN+rVV10 elastic constants in VASP, 5 runs (100 atoms): 469 to 973 s each on 16 vCPUs (AMD EPYC, Intel Xeon).", "HSE06 levels in VASP, 4 runs (100 atoms): 47 to 132 s each on 16 vCPUs (AMD EPYC, Intel Xeon).", "r²SCAN optical spectrum in VASP, 4 runs (100 atoms): 125 to 212 s each on 16 vCPUs (AMD EPYC, Intel Xeon).", "r²SCAN+rVV10 elastic constants in VASP, with no result: 362 s on 16 vCPUs (Intel Xeon)."]}